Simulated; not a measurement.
{"title": "A matched pair for the selective deposition of Mo: MoCl₅, with no inhibitor, on Mo(110) and on fluorinated Al₂O₃", "precursor": "MoCl₅ [molybdenum pentachloride]", "co-reactant": "H₂ [hydrogen]", "series": ["Selective deposition: each precursor, with no inhibitor, on two surfaces. The first is bare Mo(110), and the second is amorphous Al₂O₃ with 7.2 F per nm²", "Selective deposition: MoCl₅ [molybdenum pentachloride], with no inhibitor, on two surfaces. The first is bare Mo(110), and the second is each member in turn"], "method": "Plane-wave PAW DFT, on periodic slabs. Learned potentials quenched any glass and proposed the poses and paths, and r²SCAN+rVV10 refined the lowest, so it gives the structures, bond lengths and charges. The other functionals' energies are single points on those structures, with hybrids only where the slab has a gap. A lower pose or path may exist, and only a few sorts of first reaction were searched.", "known_errors": "Such calculations failed our test of whether they predict a measured selectivity. A kinetic rule, which we fixed beforehand, turned their energies into a call of growth on one surface, on the other, or with no selectivity. It was right for 22 of 50 published cases (44%), where always saying “no selectivity” is right for 25. Of the 25 selective cases it got 6 and had 3 backwards, and it called 9 of the other 25 selective. Where all the functionals agreed it was right for 19 of 38. On 24 further cases it got 11, as does that same guess. This tests the slabs, the energies and that rule together, and says nothing of any one energy's accuracy. The simpler comparisons of rates that are given here weren't tested themselves, and neither they nor the methods' agreement should be read as a forecast of whether or where a film grows. Each surface is one small, ideal patch, which is taken to stay as it is. A rate is that of the most reactive site that was found, however scarce, so a face with few such sites can seem as reactive as one with many. Steps, grain boundaries, dirt, later reactions, the precursor's decomposition in the gas and the growth of nuclei are left out, so a ratio of first steps' rates isn't a film's selectivity. This method's transition states missed our check against measurements: r²SCAN+rVV10 put 18 of 19, mostly of small molecules on silicon and metals, lower against the gas than experiments do, and was off by 0.38 eV on average (76% of their mean size, or 3.7 decades in a rate at 250 °C), and rev-vdW-DF2 by 0.30 eV (59%). A second check judged r²SCAN+rVV10's mean errors by pass marks that we fixed beforehand. Its measurements are mostly of small molecules, and its desorptions mostly of weakly bound ones, near 200 K. The 55 free-energy barriers to desorption from metals were 22% off, mostly too high, which passes, but is no better than guessing one value for all (rev-vdW-DF2 was 30% off, mostly too low, and misses). Without Au and Ag r²SCAN+rVV10's error is 32%, which would miss. The 31 on bare oxides and graphite were 18% off, which passes (rev-vdW-DF2 was 29% off, and misses). The 20 prefactors of desorption were 1.5 decades off, mostly too high, which only just passes, but is no better than guessing one value for all. The 16 free-energy barriers to a first reaction on metals were 26% off, mostly too low, which misses (rev-vdW-DF2 was 26% off, mostly too low, and misses). The 14 free-energy barriers to a layer's decomposition on metals were 51% off, mostly too high, which misses, and is no better than guessing one value for all (rev-vdW-DF2 was 50% off, and misses). The worst was four times too high, in a perfect layer that left its fragments no free site, and 3 more layers gave no value. The 10 chances that a precursor reacts at a collision were 4.2 decades off, too high in 8, which misses, and is no better than guessing one value for all (rev-vdW-DF2 was 4.0 decades off, too high in 8, and misses). About half of those references are our estimates from the dose that saturates a face, whereas the calculation is for its best site. The 12 chances that H₂ or CH₄ reacts at a collision with a metal were 1.6 decades off, too high in 12, which passes (rev-vdW-DF2 was 1.0 decades off, too high in 10, and passes). The 43 full layers' densities were 27% off, which misses. On metals the outcome was right for 42 of 43 molecules that react on heating, and 18 of 27 that leave whole, which misses. Another 5 of its slowest cases hadn't ended. No rate was checked for a precursor of Mo, Ru or Hf, on a native oxide, or for any precursor on a layer. The fluorinated Al₂O₃ slab isn't in its lowest form. The values here count from the slab as it was prepared, unless they say otherwise.", "definitions": "Energies are electronic ones, in eV, with no zero-point term. A binding energy, a top and a reaction energy count from the surface and the molecule apart, and are negative where they lie lower. A reaction's top is its highest saddle, or what stands in for one, and its products may lie higher still. Its barrier is that top above the whole molecule's bound state, as it's given. No barrier was searched between that state and the gas or a path's start, so the desorption barrier is taken as the binding's size. A reaction's values are those of the site where its path was followed, and its product may lie lower at another. A table of the fastest reaction's rates takes each method's own fastest at each temperature. A star marks what is bound to the surface, and ·H a molecule or ligand that has taken up a hydrogen.", "rates": {"about": "Rates are by transition-state theory, from each named method's energies on r²SCAN+rVV10's structures, with a value for each temperature. The spread is the range of the methods' logarithms. rev-vdW-DF2 and optB88-vdW are close kin, so their agreement shows little. Gases are ideal, with their translation, rigid rotation, symmetry number and spin. Calculated vibrations are r²SCAN+rVV10's harmonic ones, of the whole molecule and of the surface's light atoms that it engages. A small imaginary one counts as real, and any under 50 cm⁻¹ is raised to that. Estimated vibrations come from a rule of ours, which turns a gas's rigid motions into soft vibrations and is fitted to calculated ones, so their prefactors are only typical ones. On 919 calculated states, most of them outside that fit, it misses the free energy's thermal part by 12% on average (about 13-fold in a rate at 280 °C), and by far more with bulky ligands, so it's shifted to match a like calculated state where there is one. Every site is taken to cover 0.2 nm², to match the calculated one, to ignore its neighbours and to trap each molecule that strikes it while it's empty. Desorption follows from that by detailed balance. “At once” marks a constant over kT/h, about 10¹³ s⁻¹, where this theory fails and no spread is given. A reaction's rate is how fast an unreacted site is converted for good, if that were its only reaction. A product can fall back until its by-product leaves, or until a further step uses it up, which is assumed to take a second. Only the time that a site spends unreacted is counted, so a rate can exceed that step's. A reaction with no barrier, whose product lies below the bound molecule, is taken straight from the gas, with no wait as that molecule, so its rate is an upper limit. An H atom that splits off an arriving molecule on a metal is assumed not to return. The rate includes the wait for a molecule, so it can't exceed the collisions, and methods that all reach that limit may still differ on the barrier. Tunnelling, other conformers and a weakly bound molecule's free gliding are left out, so the spread isn't the whole error. These are single steps on an ideal face, and not rates of growth.", "celsius": [250, 400, 550], "pressures_Pa": {"precursor": 10, "co-reactant": 100}}, "surfaces": {"Mo(110)": {"is": "bare Mo(110)", "work_function_eV": {"r²SCAN+rVV10": 4.74}}, "fluorinated Al₂O₃": {"is": "amorphous Al₂O₃ with 7.2 F per nm²", "note": "This is one patch of 1.1 nm² of one glass, whose sites differ from each other and from other patches'.", "slab's_band_edges_from_the_vacuum_eV": {"r²SCAN+rVV10": {"highest_filled": -8.38, "lowest_empty": -3.87}, "HSE06-D3(BJ)": {"highest_filled": -9.28, "lowest_empty": -3.71}}}}, "precursor_on_the_clean_surfaces": {"Mo(110)": {"cell": "1.12 nm², 64 atoms before the gas, 3×3 k-points and 510 eV", "doubts": ["Some of these results are doubtful; see the notes after them."], "whole_molecule": {"held_by": "4 bonds between its Mo and the face's Mo and 8 bonds between its Cl and the face's Mo", "shortest_distances_Å": {"its Mo to the face's Mo": 2.58, "its Cl to the face's Mo": 2.41}, "its_most_stretched_bond": "Mo–Cl, by 16%", "bader_charge_of_the_bound_molecule_e": -1.8, "binding_energy_eV": {"r²SCAN+rVV10": -6.78, "rev-vdW-DF2": -6.31, "optB88-vdW": -6.23, "spread": "0.55 eV (8%)"}, "vibrations": "calculated", "desorption": {"log10_prefactor_per_second_at_400_C": 17.4, "log10_rate_constant_per_second": {"r²SCAN+rVV10": [-46.6, -32.3, -23.3], "rev-vdW-DF2": [-42.0, -28.8, -20.4], "optB88-vdW": [-41.3, -28.2, -19.9], "spread": [5.3, 4.1, 3.4]}}}, "fastest_reaction_by_r²SCAN+rVV10_at_400_C": {"equation": "MoCl₅ → MoCl₄* + Cl*", "doubts": ["Some of these results are doubtful; see the notes after them."], "sort": "scission of its Mo–Cl bond", "bader_charge_of_the_gas's_atoms_at_its_end_e": -2.19, "reaction_energy_eV": {"r²SCAN+rVV10": -7.56, "rev-vdW-DF2": -6.98, "optB88-vdW": -6.85, "spread": "0.71 eV (9%)"}, "vibrations": "calculated", "notes_on_the_results": {"doubts": ["No barrier was found on the path to its product, so its rate is an upper limit."]}}, "log10_rate_of_the_fastest_reaction_per_site_per_second": {"r²SCAN+rVV10": [4.1, 4.1, 4.0], "rev-vdW-DF2": [4.1, 4.1, 4.0], "optB88-vdW": [4.1, 4.1, 4.0], "spread": [0.0, 0.0, 0.0]}, "notes_on_the_results": {"doubts": ["The search for poses also met a reacted state (MoCl₅ → MoCl₃* + Cl* + Cl*) at about -7.7 eV in r²SCAN+rVV10, below the bound molecule and every product on the surface that is given. No path to it is given, so the molecule may be held more firmly than these values and rates suggest."]}}, "fluorinated Al₂O₃": {"cell": "1.11 nm², 103 atoms before the gas, 1×1 k-points and 570 eV", "doubts": ["Some of these results are doubtful; see the notes after them."], "whole_molecule": {"held_by": "1 bond between its Mo and the face's O and 2 bonds between its Cl and the face's Al", "shortest_distances_Å": {"its Mo to the face's O": 1.79, "its Cl to the face's Al": 2.18}, "its_most_stretched_bond": "Mo–Cl, by 25%", "bader_charge_of_the_bound_molecule_e": -0.51, "binding_energy_eV": {"r²SCAN+rVV10": -1.61, "rev-vdW-DF2": -1.39, "optB88-vdW": -1.62, "HSE06-D3(BJ)": -1.8, "spread": "0.41 eV (25%)"}, "vibrations": "calculated", "desorption": {"log10_prefactor_per_second_at_400_C": 17.5, "log10_rate_constant_per_second": {"r²SCAN+rVV10": [3.3, 6.5, 8.5], "rev-vdW-DF2": [5.4, 8.1, 9.8], "optB88-vdW": [3.2, 6.4, 8.4], "HSE06-D3(BJ)": [1.5, 5.1, 7.3], "spread": [3.9, 3.0, 2.5]}}}, "fastest_reaction_by_r²SCAN+rVV10_at_400_C": {"equation": "F* + MoCl₅ → Cl* + MoFCl₄ (one of its paths)", "doubts": ["Some of these results are doubtful; see the notes after them."], "sort": "a swap of its Cl for the face's F", "lengths_at_its_top_Å": {"Mo–Cl, parting": 2.53, "Mo–F, forming": 1.84, "Cl–Al, forming": 2.35}, "barrier_eV": {"r²SCAN+rVV10": 1.06, "rev-vdW-DF2": 1.04, "optB88-vdW": 1.06, "HSE06-D3(BJ)": 1.17, "spread": "0.13 eV (12%)"}, "top_eV": {"r²SCAN+rVV10": -0.55, "rev-vdW-DF2": -0.36, "optB88-vdW": -0.56, "HSE06-D3(BJ)": -0.63, "spread": "0.27 eV (49%)"}, "desorption_barrier_of_the_by_product_eV": {"r²SCAN+rVV10": 0.77, "rev-vdW-DF2": 0.63, "optB88-vdW": 0.79, "HSE06-D3(BJ)": 0.86, "spread": "0.23 eV (30%)"}, "vibrations": "calculated", "log10_prefactor_per_second_at_400_C": 12.1, "notes_on_the_results": {"doubts": ["Another proposed path, which might be lower, came to nothing in DFT.", "Its saddle is very loose, or another motion's."]}}, "log10_rate_of_the_fastest_reaction_per_site_per_second": {"r²SCAN+rVV10": [1.5, 1.7, 1.2], "rev-vdW-DF2": [0.8, 0.3, 0.0], "optB88-vdW": [1.1, 1.7, 1.2], "HSE06-D3(BJ)": [1.4, 2.2, 1.6], "spread": [0.7, 1.9, 1.6]}, "other_reactions": [{"equation": "MoCl₅ → MoCl₄* + Cl*", "doubts": ["Its top is the highest structure on the lowest way through all that DFT's search calculated, and may be no true saddle."], "r²SCAN+rVV10": {"top_eV": -1.61, "reaction_energy_eV": -1.73}, "notes_on_the_results": {"doubts": ["At 400 °C its product mostly falls back."]}}, {"equation": "F* + MoCl₅ → Cl* + MoFCl₄ (one of its paths)", "r²SCAN+rVV10": {"top_eV": -1.28}, "notes_on_the_results": {"doubts": ["At 400 °C its product mostly falls back."]}}], "notes_on_the_results": {"doubts": ["The face has rearranged under the bound molecule, in that 2 of its Al–O and 1 of its Al–F bonds parted. The binding includes that, and no barrier to it was searched for.", "The bound molecule has a bond far longer than in the gas (Mo–Cl, by 25%), so it's only loosely called whole."]}}}, "co_reactant_on_the_clean_surface": {"Mo(110)": {"cell": "1.12 nm², 64 atoms before the gas, 3×3 k-points and 510 eV", "whole_molecule": {"held_by": "2 bonds between its H and the face's Mo", "shortest_distances_Å": {"its H to the face's Mo": 1.88}, "its_most_stretched_bond": "H–H, by 17%", "bader_charge_of_the_bound_molecule_e": -0.17, "binding_energy_eV": {"r²SCAN+rVV10": -0.5, "rev-vdW-DF2": -0.4, "optB88-vdW": -0.35, "spread": "0.15 eV (30%)"}, "vibrations": "calculated", "desorption": {"log10_prefactor_per_second_at_400_C": 14.4, "log10_rate_constant_per_second": {"r²SCAN+rVV10": [10.2, 11.2, 11.7], "rev-vdW-DF2": [11.1, 11.9, 12.3], "optB88-vdW": [11.6, 12.3, 12.6], "spread": [1.4, 1.1, 0.9]}}}, "fastest_reaction_by_r²SCAN+rVV10_at_400_C": {"equation": "H₂ → H* + H*", "doubts": ["Some of these results are doubtful; see the notes after them."], "sort": "scission of its H–H bond", "lengths_at_its_top_Å": {"H–H, parting": 1.06}, "bader_charge_of_the_gas's_atoms_at_its_end_e": -0.98, "barrier_eV": {"r²SCAN+rVV10": 0.05, "rev-vdW-DF2": 0.07, "optB88-vdW": 0.08, "spread": "0.03 eV"}, "top_eV": {"r²SCAN+rVV10": -0.45, "rev-vdW-DF2": -0.34, "optB88-vdW": -0.27, "spread": "0.18 eV (40%)"}, "reaction_energy_eV": {"r²SCAN+rVV10": -1.62, "rev-vdW-DF2": -1.41, "optB88-vdW": -1.33, "spread": "0.29 eV (18%)"}, "vibrations": "calculated", "log10_prefactor_per_second_at_400_C": 13.0, "notes_on_the_results": {"doubts": ["By r²SCAN+rVV10 at 400 °C its H could return within a second, so its rate holds only if that H is carried off."]}}, "log10_rate_of_the_fastest_reaction_per_site_per_second": {"r²SCAN+rVV10": [6.2, 6.2, 6.1], "rev-vdW-DF2": [6.2, 6.1, 6.0], "optB88-vdW": [6.2, 6.0, 5.9], "spread": [0.0, 0.2, 0.2]}}}, "comparison": {"about": "These are calculated steps on ideal slabs, and no forecast of whether or where a film grows, even where the methods agree. A rule that we built on such steps called 22 of 50 published cases of selective deposition rightly (44%), where always saying “no selectivity” gets 25. What follows comes from the same states as the rates above. The precursor's uptake is how often an empty site gains it for at least a second. Where the bound molecule stays that long, every collision is assumed to count, less any that a calculated saddle before that state turns back. Otherwise it's the collisions times the chance of its likeliest reaction that leaves its central atom there. It has a range where a product can fall back or carry that atom off, or where the whole molecule, if it ignored its neighbours, would fill most sites but leaves within a second, as the further step that uses that state up takes a second or no time. Where r²SCAN+rVV10 has a by-product leave within that second, its calculated exit is the further step, and gives no range.", "log10_of_the_precursor's_uptake_on_Mo(110)_over_that_on_fluorinated Al₂O₃": {"r²SCAN+rVV10": ["0.0 to 1.9", "0.0 to 5.3", "0.0 to 7.4"], "rev-vdW-DF2": ["0.0 to 4.0", "0.0 to 7.0", "0.0 to 8.8"], "optB88-vdW": ["0.0 to 2.1", "0.0 to 5.5", "0.0 to 7.6"], "spread": [2.1, 1.7, 1.4]}, "at_400_C": "By r²SCAN+rVV10, on Mo(110) the precursor binds by 6.8 eV and stays, and is assumed to be taken up at every collision, which is an upper limit, as any barrier on its way in is left out. On fluorinated Al₂O₃ the precursor is taken up by reacting (MoCl₅ → MoCl₄* + Cl*), at very roughly 10^-1 s⁻¹, or at very roughly 10^4 s⁻¹ if that product, which can fall back, is used up at once. On fluorinated Al₂O₃ the top is approximate, so the rate is rough. On fluorinated Al₂O₃ the precursor also reacts and leaves again (F* + MoCl₅ → Cl* + MoFCl₄ (one of its paths)), at about 10^2 s⁻¹, which doesn't deposit its central atom but changes the face. Its calculated uptake is left undecided between the two by all 3 methods."}, "run_times": {"about": "Measured hours of all the calculations that this pair draws on, most of which other records share. A card is a GPU.", "programs": ["dft", "dft", "PET-MAD-S 1.6.0", "simple-dftd3 1.7"], "r²SCAN+rVV10": {"core_hours": 579.79}, "rev-vdW-DF2": {"core_hours": 20.3}, "optB88-vdW": {"core_hours": 22.89}, "HSE06-D3(BJ)": {"core_hours": 35.4, "card_hours": 0.01}, "ωB97M-V": {"core_hours": 0.24}, "searches, and other runs": {"core_hours": 79.21, "card_hours": 0.07}}}